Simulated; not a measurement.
{"series": "Wet etching by H₃PO₄, with no further water molecules: Si–OSiH₃, with F or OSiH₃ on the centre", "what_changes": "the number of OSiH₃ groups on the centre", "about": "These values are gathered from the members' own records, and the series may have further members that aren't given here. A pair of members is compared in the methods that have both. The methods disagree on it if two put it in opposite orders, each by more than any stated margin, and it's otherwise too close to tell if one is within that margin. Signs are counted likewise. A percentage is null where the mean size is within the margin. Agreement between methods doesn't show that they're right.", "quantities": [{"quantity": "the free-energy barrier at 25 °C, in kJ/mol, as the largest rise from the separate reactants, their complex or an intermediate", "methods_and_checks": ["Each cluster is a free molecule, whose name gives the bond that breaks after a dash, or as atoms 1 and 2 of its SMILES, and one step's rate isn't a film's etch rate. The functionals' values are def2-TZVPD single points by PySCF 2.15.1, in SMD water unless another continuum is named, on B3LYP-D4's structures, which a learned potential proposed, and with B3LYP-D4's vibrations. Any CCSD(T) is Psi4 1.11's DLPNO, with MP2's correction to the basis limit and ωB97M-V's solvation. The separate reactants are the cluster alone, and the etchant with its waters, each at 1 mol/L but for water, which is pure. Every method's barrier is along the path whose top is the lowest found by ωB97M-V, though it may start from a minimum beside that path, and every method's highest free energy is on that same path, which needn't be the lowest by the other methods. These calculations missed their check against measurements. ωB97M-V's barriers are 13 kJ/mol (17%) off on average for molecules in water, and order 49 of 53 clearly different pairs rightly, but its differences are about as far off as the measured ones are large. Against films' etch rates it's 27 kJ/mol (30%) off for Si, Ge and their compounds, and 44 (54%) too low for metals' oxides. It orders only 24 of 35 clear pairs of films rightly, and wrongly makes nitride faster than silica in dilute HF, and Ge slower than Si in H₂O₂."], "members": [{"member": "SiF₃–OSiH₃", "note": "Associative.", "ωB97M-V": 56.0, "PBE0-D3(BJ)": 57.3, "r²SCAN-D4": 53.5, "LC-ωPBE-D3(BJ)": 58.3, "CCSD(T)": 62.0, "ωB97M-V in C-PCM": 55.9}, {"member": "Si(OSiH₃)F₂–OSiH₃", "note": "Associative.", "ωB97M-V": 62.8, "PBE0-D3(BJ)": 59.0, "r²SCAN-D4": 55.0, "LC-ωPBE-D3(BJ)": 57.1, "CCSD(T)": 73.7, "ωB97M-V in C-PCM": 63.2}], "agreement": {"margin": 4.0, "all methods": {"on_each_member's_sign": {"agree": 2, "disagree": 0}, "on_each_pair's_order": {"agree": 0, "disagree": 0, "too_close_to_tell": 1}}, "PBE0-D3(BJ) against ωB97M-V": {"on_each_member's_sign": {"agree": 2, "disagree": 0}, "on_each_pair's_order": {"agree": 0, "disagree": 0, "too_close_to_tell": 1}, "mean_difference": -1.25, "mean_absolute_difference_as_percent_of_the_mean_size": 4.3, "mean_absolute_difference_in_changes_between_members_as_percent_of_their_mean_size": 75.0}, "r²SCAN-D4 against ωB97M-V": {"on_each_member's_sign": {"agree": 2, "disagree": 0}, "on_each_pair's_order": {"agree": 0, "disagree": 0, "too_close_to_tell": 1}, "mean_difference": -5.15, "mean_absolute_difference_as_percent_of_the_mean_size": 8.7, "mean_absolute_difference_in_changes_between_members_as_percent_of_their_mean_size": 77.9}, "LC-ωPBE-D3(BJ) against ωB97M-V": {"on_each_member's_sign": {"agree": 2, "disagree": 0}, "on_each_pair's_order": {"agree": 0, "disagree": 0, "too_close_to_tell": 1}, "mean_difference": -1.7, "mean_absolute_difference_as_percent_of_the_mean_size": 6.7, "mean_absolute_difference_in_changes_between_members_as_percent_of_their_mean_size": 117.6}, "CCSD(T) against ωB97M-V": {"on_each_member's_sign": {"agree": 2, "disagree": 0}, "on_each_pair's_order": {"agree": 1, "disagree": 0}, "mean_difference": 8.45, "mean_absolute_difference_as_percent_of_the_mean_size": 14.2, "mean_absolute_difference_in_changes_between_members_as_percent_of_their_mean_size": 72.1}, "ωB97M-V in C-PCM against ωB97M-V": {"on_each_member's_sign": {"agree": 2, "disagree": 0}, "on_each_pair's_order": {"agree": 1, "disagree": 0}, "mean_difference": 0.15, "mean_absolute_difference_as_percent_of_the_mean_size": 0.4, "mean_absolute_difference_in_changes_between_members_as_percent_of_their_mean_size": 7.4}}}, {"quantity": "the path's highest free energy above the separate reactants at 25 °C, in kJ/mol", "methods_and_checks": ["Each cluster is a free molecule, whose name gives the bond that breaks after a dash, or as atoms 1 and 2 of its SMILES, and one step's rate isn't a film's etch rate. The functionals' values are def2-TZVPD single points by PySCF 2.15.1, in SMD water unless another continuum is named, on B3LYP-D4's structures, which a learned potential proposed, and with B3LYP-D4's vibrations. Any CCSD(T) is Psi4 1.11's DLPNO, with MP2's correction to the basis limit and ωB97M-V's solvation. The separate reactants are the cluster alone, and the etchant with its waters, each at 1 mol/L but for water, which is pure. Every method's barrier is along the path whose top is the lowest found by ωB97M-V, though it may start from a minimum beside that path, and every method's highest free energy is on that same path, which needn't be the lowest by the other methods. These calculations missed their check against measurements. ωB97M-V's barriers are 13 kJ/mol (17%) off on average for molecules in water, and order 49 of 53 clearly different pairs rightly, but its differences are about as far off as the measured ones are large. Against films' etch rates it's 27 kJ/mol (30%) off for Si, Ge and their compounds, and 44 (54%) too low for metals' oxides. It orders only 24 of 35 clear pairs of films rightly, and wrongly makes nitride faster than silica in dilute HF, and Ge slower than Si in H₂O₂."], "members": [{"member": "SiF₃–OSiH₃", "ωB97M-V": 56.0, "PBE0-D3(BJ)": 57.3, "r²SCAN-D4": 53.5, "LC-ωPBE-D3(BJ)": 58.3, "CCSD(T)": 62.0, "ωB97M-V in C-PCM": 55.9}, {"member": "Si(OSiH₃)F₂–OSiH₃", "ωB97M-V": 62.8, "PBE0-D3(BJ)": 59.0, "r²SCAN-D4": 55.0, "LC-ωPBE-D3(BJ)": 57.1, "CCSD(T)": 73.7, "ωB97M-V in C-PCM": 63.2}], "agreement": {"margin": 4.0, "all methods": {"on_each_member's_sign": {"agree": 2, "disagree": 0}, "on_each_pair's_order": {"agree": 0, "disagree": 0, "too_close_to_tell": 1}}, "PBE0-D3(BJ) against ωB97M-V": {"on_each_member's_sign": {"agree": 2, "disagree": 0}, "on_each_pair's_order": {"agree": 0, "disagree": 0, "too_close_to_tell": 1}, "mean_difference": -1.25, "mean_absolute_difference_as_percent_of_the_mean_size": 4.3, "mean_absolute_difference_in_changes_between_members_as_percent_of_their_mean_size": 75.0}, "r²SCAN-D4 against ωB97M-V": {"on_each_member's_sign": {"agree": 2, "disagree": 0}, "on_each_pair's_order": {"agree": 0, "disagree": 0, "too_close_to_tell": 1}, "mean_difference": -5.15, "mean_absolute_difference_as_percent_of_the_mean_size": 8.7, "mean_absolute_difference_in_changes_between_members_as_percent_of_their_mean_size": 77.9}, "LC-ωPBE-D3(BJ) against ωB97M-V": {"on_each_member's_sign": {"agree": 2, "disagree": 0}, "on_each_pair's_order": {"agree": 0, "disagree": 0, "too_close_to_tell": 1}, "mean_difference": -1.7, "mean_absolute_difference_as_percent_of_the_mean_size": 6.7, "mean_absolute_difference_in_changes_between_members_as_percent_of_their_mean_size": 117.6}, "CCSD(T) against ωB97M-V": {"on_each_member's_sign": {"agree": 2, "disagree": 0}, "on_each_pair's_order": {"agree": 1, "disagree": 0}, "mean_difference": 8.45, "mean_absolute_difference_as_percent_of_the_mean_size": 14.2, "mean_absolute_difference_in_changes_between_members_as_percent_of_their_mean_size": 72.1}, "ωB97M-V in C-PCM against ωB97M-V": {"on_each_member's_sign": {"agree": 2, "disagree": 0}, "on_each_pair's_order": {"agree": 1, "disagree": 0}, "mean_difference": 0.15, "mean_absolute_difference_as_percent_of_the_mean_size": 0.4, "mean_absolute_difference_in_changes_between_members_as_percent_of_their_mean_size": 7.4}}}, {"quantity": "the free energy of the whole reaction with the neutral reagent, between separate molecules with no explicit water at 25 °C, in kJ/mol", "methods_and_checks": ["Each cluster is a free molecule, whose name gives the bond that breaks after a dash, or as atoms 1 and 2 of its SMILES, and one step's rate isn't a film's etch rate. The functionals' values are def2-TZVPD single points by PySCF 2.15.1, in SMD water unless another continuum is named, on B3LYP-D4's structures, which a learned potential proposed, and with B3LYP-D4's vibrations. Any CCSD(T) is Psi4 1.11's DLPNO, with MP2's correction to the basis limit and ωB97M-V's solvation. The separate reactants are the cluster alone, and the etchant with its waters, each at 1 mol/L but for water, which is pure.", "Against eight measured equilibria, ωB97M-V's net reactions are 28 kJ/mol (109%) too favourable for the four in which HF replaces a borate's OH, and 6 (47%) off on average for the rest."], "members": [{"member": "SiF₃–OSiH₃", "ωB97M-V": 25.9, "PBE0-D3(BJ)": 25.7, "r²SCAN-D4": 24.9, "LC-ωPBE-D3(BJ)": 26.6, "CCSD(T)": 26.6, "ωB97M-V in C-PCM": 27.4}, {"member": "Si(OSiH₃)F₂–OSiH₃", "ωB97M-V": 22.4, "PBE0-D3(BJ)": 22.9, "r²SCAN-D4": 22.5, "LC-ωPBE-D3(BJ)": 22.6, "CCSD(T)": 23.3, "ωB97M-V in C-PCM": 24.5}], "agreement": {"margin": 4.0, "all methods": {"on_each_member's_sign": {"agree": 2, "disagree": 0}, "on_each_pair's_order": {"agree": 0, "disagree": 0, "too_close_to_tell": 1}}, "PBE0-D3(BJ) against ωB97M-V": {"on_each_member's_sign": {"agree": 2, "disagree": 0}, "on_each_pair's_order": {"agree": 0, "disagree": 0, "too_close_to_tell": 1}, "mean_difference": 0.15, "mean_absolute_difference_as_percent_of_the_mean_size": 1.4, "mean_absolute_difference_in_changes_between_members_as_percent_of_their_mean_size": null}, "r²SCAN-D4 against ωB97M-V": {"on_each_member's_sign": {"agree": 2, "disagree": 0}, "on_each_pair's_order": {"agree": 0, "disagree": 0, "too_close_to_tell": 1}, "mean_difference": -0.45, "mean_absolute_difference_as_percent_of_the_mean_size": 2.3, "mean_absolute_difference_in_changes_between_members_as_percent_of_their_mean_size": null}, "LC-ωPBE-D3(BJ) against ωB97M-V": {"on_each_member's_sign": {"agree": 2, "disagree": 0}, "on_each_pair's_order": {"agree": 0, "disagree": 0, "too_close_to_tell": 1}, "mean_difference": 0.45, "mean_absolute_difference_as_percent_of_the_mean_size": 1.9, "mean_absolute_difference_in_changes_between_members_as_percent_of_their_mean_size": null}, "CCSD(T) against ωB97M-V": {"on_each_member's_sign": {"agree": 2, "disagree": 0}, "on_each_pair's_order": {"agree": 0, "disagree": 0, "too_close_to_tell": 1}, "mean_difference": 0.8, "mean_absolute_difference_as_percent_of_the_mean_size": 3.3, "mean_absolute_difference_in_changes_between_members_as_percent_of_their_mean_size": null}, "ωB97M-V in C-PCM against ωB97M-V": {"on_each_member's_sign": {"agree": 2, "disagree": 0}, "on_each_pair's_order": {"agree": 0, "disagree": 0, "too_close_to_tell": 1}, "mean_difference": 1.8, "mean_absolute_difference_as_percent_of_the_mean_size": 7.5, "mean_absolute_difference_in_changes_between_members_as_percent_of_their_mean_size": null}}}]}